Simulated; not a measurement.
{"step": "CH2NH2* → CHNH2* + H*", "face": "RuAl(110)", "about": "Part of a network of reactions for the thermal atomic layer deposition of RuAl on itself. The slab was cut from the crystal at rev-vdW-DF2's lattice (a = 2.993 Å), and is 6.3 Å thick, with its lowest 50% of atoms held and Al and Ru outermost. In rev-vdW-DF2 its surface energy is 42% above that of the lowest face that was tried, (100), at chemical potentials midway between those of the film's equilibria with its two neighbouring solids. In rev-vdW-DF2's tests of this slab with Cl, CO and an adatom, a finer k-mesh than the energies' moved an energy of adsorption by up to 0.007 eV (0.4%), a wider cell (where the site was the same) by 0.01 eV (0.6%), and more held layers by 0.05 eV (2.7%), where the percentages are of those energies' mean size. The clean slab has no moment in rev-vdW-DF2, but r²SCAN+rVV10 has a magnetic state that is 1 meV an atom lower, which isn't used.", "method": "Plane-wave PAW DFT in our DFT code. rev-vdW-DF2 made the structures and vibrations, from starts that learned potentials proposed, and r²SCAN+rVV10, optB88-vdW and RPBE are single points on those structures. optB88-vdW is close kin to rev-vdW-DF2, so their agreement shows little, and RPBE has no dispersion, so it binds large fragments too weakly. A star marks what is adsorbed. Each fragment is alone in its cell on a clean face, where a film that grows is crowded and rough. Energies are electronic, with no zero-point energy unless they say so. The slab is Al32Ru32, with its lowest 32 atoms held, in a cell of 1.01 nm² by 22.5 Å, with a dipole correction. Its k-mesh is 2×2 shifted for structures and 3×3 for energies, which are extrapolated from a Gaussian smearing of 0.2 eV. Each energy had a search for lower electronic states. rev-vdW-DF2's also tested for a magnet, and the other methods have spin only where it found one. Wavenumbers are with the slab held still, so by the reduced mass the stretch of a bond to one of its atoms is too low, by up to about half where that atom is much the lighter. Reactants and products are each at their lowest found, and apart, from runs that aren't among those timed here. Atoms count as bonded within 1.22 times the sum of their covalent radii plus 0.1 Å, and hollows of different stacking aren't told apart.", "search": "The learned potential PET-MAD began 18 scans and 40 guesses with the bonds half made, and refined the lowest, which it also tried at 24 other places. Another learned potential climbed from 32 copies of the lowest tops. DFT tried 2 of the lowest paths, and a lower one may exist. Moves between sites and conformers are taken to be faster than the step. One calculator jumped between all these structures, which is the likely cause of any warning on its trajectory's energy.", "known_errors": ["Against 15 barriers of small molecules on Ru, Rh, Ir and NiAl, derived from measurements (three are those of functionals that match molecular beams, one of them RPBE), the mean absolute error was 0.41 eV (46% of the mean size) in rev-vdW-DF2, 0.50 (55%) in r²SCAN+rVV10, 0.35 (39%) in optB88-vdW and 0.16 (18%) in RPBE. On average rev-vdW-DF2 put the 7 from the gas 0.56 eV (77%) too low, the 5 splittings on the surface 0.29 eV (31%) too low and the 3 recombinations 0.28 eV (22%) too high. In rev-vdW-DF2, 29 differences between them of over 0.2 eV (0.87 on average) were 58% off, and 86% had the right sign. So rev-vdW-DF2 missed our pass mark (0.2 eV and 25%, with differences under 50% off and 85% right in sign). RPBE met it. Trends between faces are barely tested. No measured case had a halogen, a precursor or a large ligand, or was on Mo or a silicide.", "A random 162 steps were searched again on PET-MAD alone, about three times as hard and from another seed. In rev-vdW-DF2 its top was over 0.1 eV lower (about 14% of a typical barrier) in 24, and that much higher in 11. Only 10 of the lower ones were converged saddles that lead to the products, and those were at most 0.5 eV lower.", "As a test of the program alone, VASP made r²SCAN+rVV10 single points on the same structures for 1099 steps of smaller fragments without spin. Its barriers differed from our DFT code's by a mean 0.004 eV (0.6% of their mean size), and by at most 0.03."], "outcome": "The top is a saddle that was converged on DFT's forces, with a negative curvature along its mode. DFT relaxations from its two sides gave the structures before and after it. Those could stop at 0.05 eV/Å, so either may be a shelf and no true minimum.", "top_above_the_reactants_eV": {"rev-vdW-DF2": 0.3, "r²SCAN+rVV10": 0.23, "optB88-vdW": 0.41, "RPBE": 0.38, "range": "0.18 eV, 55% of their mean size (0.18 eV without RPBE)"}, "reaction_energy_eV": {"rev-vdW-DF2": -0.28, "r²SCAN+rVV10": -0.44, "optB88-vdW": -0.21, "RPBE": -0.17, "range": "0.27 eV, 98% of their mean size (0.23 eV without RPBE)", "signs": "agree"}, "rates": {"about": "By transition-state theory, at kT/h over the highest in free energy of the top and the two sides, with no tunnelling, diffusion or count of equivalent paths. Where two fragments meet, a constant is per site, and is to be multiplied by both coverages. The adsorbate's atoms vibrate harmonically on a rigid slab, with imaginary modes and those under 50 cm⁻¹ raised to that, which understates the entropy of what is loosely bound.", "°C": [200, 300, 400], "forward": {"rev-vdW-DF2_zero_point_change_to_the_top_eV": -0.15, "rev-vdW-DF2_prefactor_over_the_top_at_300_°C_per_s": "3.8e+12", "log10_rate_constant_per_s": {"rev-vdW-DF2": [11.0, 11.3, 11.5], "r²SCAN+rVV10": [11.7, 11.9, 12.0], "optB88-vdW": [9.8, 10.3, 10.7], "RPBE": [10.1, 10.6, 10.9], "range": [1.9, 1.6, 1.3], "range_without_RPBE": [1.9, 1.6, 1.3]}}, "backward": {"rev-vdW-DF2_zero_point_change_to_the_top_eV": 0.01, "rev-vdW-DF2_prefactor_over_the_top_at_300_°C_per_s": "1.3e+13", "log10_rate_constant_per_s": {"rev-vdW-DF2": [6.8, 7.9, 8.7], "r²SCAN+rVV10": [5.8, 7.1, 8.0], "optB88-vdW": [6.3, 7.5, 8.4], "RPBE": [7.1, 8.2, 8.9], "range": [1.3, 1.1, 0.9], "range_without_RPBE": [1.0, 0.8, 0.7]}}}, "in_rev-vdW-DF2": {"apart": {"CH2NH2*": "C to 1 Ru; N to 1 Ru", "CHNH2*": "C to 1 Al and 2 Ru; N to 1 Al", "H*": "H to 2 Ru"}, "along_the_path": {"before": {"eV_against_the_top_on_the_structures_mesh": -0.16, "parting_C1–H2_Å": 1.16, "bonded": "C to 1 Al and 2 Ru; H to 1 Ru; N to 1 Ru"}, "top": {"eV_against_the_top_on_the_structures_mesh": 0.0, "parting_C1–H2_Å": 1.51, "bonded": "C to 1 Al and 2 Ru; H to 1 Ru; N to 1 Ru"}, "after": {"eV_against_the_top_on_the_structures_mesh": -0.64, "parting_C1–H2_Å": 2.9, "bonded": "C to 1 Al and 2 Ru; H to 2 Ru; N to 1 Ru"}}, "at_the_top": {"bonds_to_the_slab_Å": {"C1–Ru(s)": [2.09, 2.17], "C1–Al(s)": [2.38], "H2–Ru(s)": [1.69], "N4–Ru(s)": [2.19]}, "own_bonds_Å": {"C1–H3": 1.1, "C1–N4": 1.44, "N4–H5": 1.02, "N4–H6": 1.02}, "bader_charge_e": -0.35, "bader_charges_e": {"C1": -0.08, "H2": -0.05, "H3": 0.03, "N4": -1.02, "H5": 0.39, "H6": 0.39}, "work_function_eV": {"clean": 4.91, "with_it": 4.07}, "d_band_centre_of_the_bonded_atoms_when_clean_eV": -0.83, "largest_move_of_a_slab_atom_Å": 0.2, "wavenumbers_cm-1": "789i 114 224 297 345 493 540 619 797 947 1042 1076 1297 1561 1752 2895 3333 3435", "structure_Å": "C1 0.00 0.00 1.62; H2 -1.19 -0.90 1.83; H3 0.76 -0.57 2.19; N4 -0.18 1.29 2.23; H5 0.47 1.52 2.99; H6 -1.14 1.57 2.45; Al(s) 1.41 -0.88 -0.10; Ru(s) 0.47 1.54 0.15; Ru(s) -1.27 -0.77 0.15"}}, "run_times": ["a search for a fragment's poses with the learned potential PET-MAD (70 atoms): 167 s on 16 vCPUs (Intel Xeon).", "a search for a step's saddles with the learned potential PET-MAD (70 atoms): 725 s on 16 vCPUs (Intel Xeon).", "rev-vdW-DF2 search for a saddle and its ends in our DFT code, with the learned potential PET-MAD choosing the steps (70 atoms): 327 s on 16 vCPUs (AMD EPYC).", "rev-vdW-DF2 relaxation of a slab in our DFT code (64 atoms): 22 s on 16 vCPUs (AMD EPYC).", "rev-vdW-DF2 single point on a slab in our DFT code, with a search for lower electronic states, 3 runs (64 to 70 atoms): 40 to 566 s each on 16 vCPUs (Intel Xeon).", "r²SCAN+rVV10 single point on a slab in our DFT code, with a search for lower electronic states, 2 runs (64 to 70 atoms): 60 to 129 s each on 16 vCPUs (AMD EPYC).", "optB88-vdW single point on a slab in our DFT code, with a search for lower electronic states, 2 runs (64 to 70 atoms): 61 to 111 s each on 16 vCPUs (Intel Xeon).", "RPBE single point on a slab in our DFT code, with a search for lower electronic states, 2 runs (64 to 70 atoms): 22 to 83 s each on 16 vCPUs (Intel Xeon).", "searches for saddles and their ends with a learned potential, and not DFT (70 atoms): 16 s on one shared H100.", "rev-vdW-DF2 force constants of an adsorbate by finite differences in our DFT code (70 atoms): 564 s on 16 vCPUs (Intel Xeon)."]}